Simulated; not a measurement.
{"formula": "MgAl2SnO6", "space_group": "R3", "property": "large polarons", "method": {"name": "r²SCAN, by Fröhlich's model and Feynman's solution of it, from the band masses, the Born charges and the vibrations at Γ", "program": "dft", "known_error": "In our tests on six simple semiconductors and halides, the electrons' coupling lay within 20% of the value that follows from measurements in five (listed by Devreese, arXiv:cond-mat/0004497) and was half of it in CuCl (whose measured phonon we took from memory), and holes, edges of d or f bands and compounds of Pb, Bi or Po weren't tested."}, "notes": ["Spin–orbit coupling is left out. Where an edge is made of the levels of Sn, other than s levels, it can change that carrier's mass severalfold, and the other values change with the mass.", "Masses are in electron masses, at the polar phonons' energy from each band edge, and α is the Fröhlich coupling. The model leaves out short-range forces, which can trap a carrier whatever its α.", "Here k is in the reciprocal vectors of the cell that is given.", "The remaining notes are on the crystal's structure and ground state.", "The gap in r²SCAN is typically 20 to 30% too narrow, by our tests."], "values": {"electron_frohlich_coupling": 1.58, "electron_polaron_binding_meV": 145, "electron_polaron_mass_m_e": 0.57, "hole_frohlich_coupling": null, "hole_polaron_binding_meV": null, "hole_polaron_mass_m_e": null, "mean_longitudinal_polar_phonon_meV": 90}, "structure": {"cell": {"a": 5.011, "c": 13.394}, "sites": [["Mg", "3a", 0, 0, 0], ["Al", "3a", 0, 0, 0.2129], ["Al", "3a", 0, 0, 0.7097], ["Sn", "3a", 0, 0, 0.5016], ["O", "9b", 0.049, 0.3479, 0.7794], ["O", "9b", 0.0532, 0.704, 0.279]], "relaxed_in": "r²SCAN", "starting_structure": "a calculated one from the Alexandria database"}, "ground_state": {"method": "r²SCAN", "program": "dft", "energy_above_hull_meV_per_atom": 69, "magnetic_order": "none"}, "notes_on_the_results": {"notes": ["ε∞ is 3.40 and ε₀ is 10.6, and 1/ε∞ − 1/ε₀, as a mean over directions, is 0.200. The longitudinal polar modes that screen most lie between 63 and 98 meV.", "Electrons, at Γ: the conductivity mass is 0.42, and α uses ⟨√m⟩² = 0.41. Summed over the polar modes, α is 1.58, and with a mean phonon of 90 meV the length √(ħ/2mω) is 10.2 Å. The polaron is bound by 145 meV, and its mass is 0.57.", "Holes, at a point near k = (0.13, 0.13, 0): the conductivity mass is 3.6, and α uses ⟨√m⟩² = 3.9. Summed over the polar modes, α is 4.86, and with a mean phonon of 90 meV the length √(ħ/2mω) is 3.3 Å. The polaron is bound by 472 meV, and its mass is 14. By direction and band, the masses run from about 1.7 to 9.8 or more, so one mass stands for them only roughly. So heavy a carrier, with so short a length, may really be a small polaron, which this model doesn't describe. The band is no ellipsoid, and by a rough estimate its warping could change the polaron's mass by over a fifth. None of these numbers for the holes counts as a value, since in some directions their band turns back short of the energy at which its mass is fitted, so that the fitted masses jump from one direction to the next.", "Each band within 0.12 eV of an edge is calculated out to 0.4 Å⁻¹ from it, and interpolated smoothly between the calculated directions. The conductivity mass is from the carriers' mean squared speed in those bands, by Boltzmann's weights. Their kT is set to two fifths of the phonons' energy, so that a parabolic band's current would be carried at that energy.", "For the coupling and the range of masses, a band is taken as a parabola in each direction, which understates α and the polaron's mass where it flattens further out. Where it doesn't reach the phonons' energy, the parabola is fitted where it comes nearest to that, and is rough. In the coupling, a split-off band counts by its Boltzmann factor at 300 K, or is left out if it's over 0.04 eV away and flat in some direction. A polaron's mass is the conductivity mass times the factor that Feynman's whole solution gives for the ellipsoid that best fits its band."]}, "run_times": {"this_property": ["r²SCAN DFPT Γ-point phonons, permittivity and Born charges with their ground state (10 atoms, 98 k-points, further k-points of its own for the field's response): 27 s on 16 vCPUs (Intel Xeon).", "r²SCAN single point with band energies (10 atoms, 98 k-points, bands at 77 k-points): 14 s on 4 vCPUs (Intel Xeon).", "r²SCAN single point with band energies (10 atoms, 98 k-points, bands at 392 k-points): 20 s on 16 vCPUs (Intel Xeon).", "Together these used 13 vCPU-minutes."]}}